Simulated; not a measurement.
{"formula": "SrCaCd2O4", "space_group": "Cmmm", "property": "electric field gradients and quadrupole couplings", "method": {"name": "r²SCAN", "program": "dft", "known_error": "In our tests on 74 crystals, 83 quadrupole couplings of various elements lay typically 10% from the measured ones, and within 25% four times in five, though small ones can be far off."}, "notes": ["The gradients are for atoms at rest. Vzz is the tensor's principal value of largest size. A coupling is the size of eQVzz/h, for the isotope's tabulated quadrupole moment Q (Stone, IAEA, INDC(NDS)-0833, 2021). A site's number counts its element's sites in the structure's order.", "The remaining notes are on the crystal's structure and ground state.", "The gap of an oxide of Zn, Cd, In or tetravalent Sn in r²SCAN is often half the real one."], "values": {"sites": {"Sr": {"Vzz_1e21_V_per_m2": 2.5, "asymmetry": 0.42, "isotope": "87Sr", "quadrupole_coupling_size_MHz": 18.4, "highest_NQR_line_MHz": 3.02}, "Ca": {"Vzz_1e21_V_per_m2": 0.77, "asymmetry": 0.72, "isotope": "43Ca", "quadrupole_coupling_size_MHz": 0.761, "highest_NQR_line_MHz": 0.154}, "Cd": {"Vzz_1e21_V_per_m2": -1.8, "asymmetry": 0.5}, "O1": {"Vzz_1e21_V_per_m2": 8.18, "asymmetry": 0.01, "Vzz_axis": "along b (towards a neighbouring Cd)", "isotope": "17O", "quadrupole_coupling_size_MHz": 5.06, "highest_NQR_line_MHz": 1.52}, "O2": {"Vzz_1e21_V_per_m2": -8.04, "asymmetry": 0.01, "Vzz_axis": "along b (along its bonds to Ca and Sr)", "isotope": "17O", "quadrupole_coupling_size_MHz": 4.98, "highest_NQR_line_MHz": 1.49}}}, "structure": {"cell": {"a": 6.861, "b": 9.642, "c": 3.423}, "sites": [["Sr", "2a", 0, 0, 0], ["Ca", "2b", 0.5, 0, 0], ["Cd", "4f", 0.25, 0.25, 0.5], ["O", "4h", 0.2617, 0, 0.5], ["O", "4i", 0, 0.2559, 0]], "relaxed_in": "r²SCAN", "starting_structure": "a calculated one, made by putting other elements into a structure from the Materials Project or the Crystallography Open Database and relaxing it with the learned potential PET-OMat"}, "ground_state": {"method": "r²SCAN", "program": "dft", "energy_above_hull_meV_per_atom": 29, "magnetic_order": "none"}, "notes_on_the_results": {"notes": ["By Löwdin's projections, O1's p orbital along the axis of Vzz holds 1.62 electrons, and the two across it 1.74 each on average; O2's p orbital along the axis of Vzz holds 1.80 electrons, and the two across it 1.68 each on average. These counts move charge from anions to cations, so they compare only between sites with like neighbours, and to about 0.03 electron. In our tests an imbalance of under 0.2 electron followed the gradient poorly."]}, "run_times": {"this_property": ["r²SCAN single point with electric field gradients (8 atoms, 336 k-points): 17 s on 4 vCPUs (Intel Xeon).", "r²SCAN single point (8 atoms, 336 k-points): 22 s on 4 vCPUs (Intel Xeon).", "Together these used 2.6 vCPU-minutes."]}}